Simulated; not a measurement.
{"formula": "GeSe", "space_group": "Pnma", "property": "relaxed structure and ground state", "method": {"name": "RPBE", "program": "dft", "in_general": "The crystal is relaxed with density functional theory in a plane-wave PAW code, using RPBE, a GGA functional, with spin. DFT starts from a learned potential's guess (PET-MAD or PET-OMat) where that lies near the starting structure, and from the starting structure too where the guess goes far. A few collinear magnetic orders are tried wherever a moment survives, and the relaxation keeps the starting symmetry unless such an order lowers it. All this is at 0 K, for perfectly ordered crystals, without zero-point energy, spin–orbit coupling, a Hubbard U or long-range dispersion forces."}, "caution": "Some of these results are doubtful; see the notes after them.", "structure": {"cell": {"a": 15.51, "b": 3.847, "c": 4.934}, "sites": [["Ge", "4c", 0.1656, 0.25, 0.1834], ["Se", "4c", 0.3257, 0.25, 1.0394]], "relaxed_in": "RPBE", "starting_structure": "a measured one from the Crystallography Open Database", "before_relaxation": {"space_group": "Pnma", "cell": {"a": 10.79, "b": 3.82, "c": 4.38}, "sites": [["Ge", "4c", 0.121, 0.25, 0.106], ["Se", "4c", 0.352, 0.25, 0.997]]}}, "values": {"volume_Å3_per_atom": 36.81, "density_g_per_cm3": 3.42, "formation_energy_eV_per_atom": -0.197, "band_gap_eV": 1.61, "least_direct_gap_eV": 1.63, "magnetic_order": "none"}, "measured": ["Measured at an unlisted temperature: a = 10.790 Å, b = 3.820 Å and c = 4.380 Å (Okazaki, Journal of the Physical Society of Japan 13, 1151, 1958; COD 1528768). The relaxed volume is 63.1% larger. In the measured cell, the relaxed fractional coordinates put every atom within 0.59 Å of its measured place."], "notes_on_the_results": {"notes": ["Relaxed GeSe: space group Pnma, 8 atoms in the primitive cell, 36.81 Å³ per atom, 3.42 g/cm³", "Neighbours: Ge has 3 Se (1 at 2.58 and 2 at 2.61 Å) [GeSe₃ trigonal pyramid]. Se has 3 Ge (1 at 2.58 and 2 at 2.61 Å). The shortest Ge–Ge distance is 3.85 Å.", "The strongest bonds, judged by their lengths, form layers, and the shortest contact between those is Ge–Se at 5.45 Å.", "DFT ends in this structure from a learned potential's guess, which lay near the starting structure.", "Formation energy: −0.197 eV per atom, from Ge (space group Fd-3m) and trigonal Se (space group P3_121).", "Magnetism: no moments survive from a start with parallel spins.", "Band gap (RPBE): 1.61 eV, indirect, from a point near k = (0, 0, 0.37) to Γ. The least direct gap is 1.63 eV, at Γ. Here k is in the reciprocal axes of the conventional cell."], "on_the_method": {"caveats": ["Its layers, chains or molecules are all but unbound in this functional, so its volume probably depends on where the relaxation stopped."]}}, "run_times": {"this_calculation": ["RPBE single point (8 atoms, 50 k-points, spin-polarised): 23 s on 4 vCPUs (Intel Xeon).", "RPBE relaxation, 3 runs (8 atoms): from 2.2 min (60 k-points, 8 steps) to 4.8 min (100 k-points, 31 steps) on 4 vCPUs (Intel Xeon), summing to 9.6 min.", "RPBE single point with band energies, 2 runs (8 atoms, 40 k-points): 13 s (bands at 12 k-points) and 21 s (bands at 59 k-points) on 4 vCPUs (Intel Xeon).", "Together these used 42 vCPU-minutes."]}}